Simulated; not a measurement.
{"material": "amorphous Al₆₂B₂₀Si₁₁Ca₇ oxide", "family": "silicate glasses and oxynitrides", "design": {"base": "Al", "second": "Si", "second_percent": 11, "third": "Ca", "third_percent": 7, "fourth": "B", "fourth_percent": 20, "nitrogen": 0}, "nominal_atomic_percent": {"Al": 24.6, "B": 7.94, "Ca": 2.78, "O": 60.32, "Si": 4.37}, "method": "One cell of this glass, which learned potentials quenched from the melt and DFT then relaxed. One cell's values scatter about the glass's. Springs kept the hot anions from pairing. So fast a quench leaves more disorder than a real glass has, and the composition may really crystallise or unmix. VASP then calculated the cells in r²SCAN+rVV10 at one k-point, without spin. A learned potential proposes how the ions follow a strain or a field, and directions in which it slides are pinned. That can leave one cell's modulus a fifth too high. The moduli are Voigt's averages, an upper bound. Neighbours are counted within 1.32 times the cation's usual distance to its three nearest anions, and their means are over the cations. The mean bond length averages each kind of bond's median. The formation energy is from the elements' crystals and molecules, with no correction. The electrons' responses are plain r²SCAN's. The spectrum is of independent electrons on a finer mesh, with the empty bands raised by HSE06's shift. Tauc's line is fitted where α is 30,000 to 200,000 per cm, and no gap is given where it ends well below the cells' lowest transitions. The index is at 633 nm, from ε∞ in a finite field, with that spectrum's dispersion.", "check_against_measurements": {"summary": "Against measurements on dense films and bulk glasses of oxides and oxynitrides, this method's mean error, and its root-mean-square error in a change, were: density 1% low and 5% (45 cases); Young's modulus 18% low and 21% (29 cases); index 1% high and 3% (34 cases); dielectric constant κ 3% low and 37% (76 cases); Tauc gap 13% low and 23% (31 cases, and 1 with no value). Over amorphous materials of all sorts, they were 1% high and 2% for 50 bond lengths, and 1% high and 13% for 53 coordination numbers. No formation energy or thermal conductivity was compared.", "properties": {"density": {"bar": "met", "least_change_taken_as_resolved": "12%"}, "Young's modulus": {"bar": "missed, with an error in a change of 21% (23% among films), against a bar of 11% and 64% for predicting no change", "least_change_taken_as_resolved": "26%"}, "refractive index": {"bar": "missed, with an error in a change of 4.1% among films, against a bar of 3.5% and 19% for predicting no change", "least_change_taken_as_resolved": "7%"}, "dielectric constant κ": {"bar": "missed, with an error in a change of 37% (45% among films), against a bar of 15% and 90% for predicting no change", "least_change_taken_as_resolved": "57%"}, "Tauc gap": {"bar": "missed, with an error in a change of 23%, against a bar of 9% and 39% for predicting no change", "least_change_taken_as_resolved": "26%"}, "mean bond length": {"bar": "missed, with an error in a change of 2.7% among films, against a bar of 2% and 22% for predicting no change", "least_change_taken_as_resolved": "4%"}, "mean coordination number": {"bar": "missed, with an error in a change of 13% (15% among films), against a bar of 10% and 69% for predicting no change", "least_change_taken_as_resolved": "17%"}}}, "atoms_in_the_cell": {"Al": 25, "B": 7, "Ca": 3, "O": 59, "Si": 4}, "density_g_per_cm3": 2.823, "youngs_modulus_gpa": 111.978, "mean_coordination": 4.256, "mean_bond_length_angstrom": 1.798, "formation_energy_ev_per_atom": -3.095, "static_dielectric_constant": 7.468, "refractive_index": 1.624, "tauc_gap_ev": 6.179, "bulk_modulus_gpa": 89.088, "shear_modulus_gpa": 43.385, "electronic_dielectric_constant": 2.601, "hse06_gap_between_levels_at_gamma_ev": 5.674, "failures": [], "structure_from_the_learned_potential": {"cubic_cell_side_angstrom": 10.428, "positions_angstrom": {"Al": [[3.732, 7.632, 0.918], [6.404, 7.258, 2.292], [4.372, 9.545, 3.597], [0.835, 7.916, 0.38], [0.19, 2.387, 5.677], [1.325, 2.233, 0.796], [8.896, 0.217, 4.45], [0.256, 5.002, 7.375], [4.927, 4.792, 0.684], [4.145, 1.963, 5.52], [10.185, 7.947, 6.589], [2.458, 8.659, 8.172], [5.83, 5.252, 7.955], [5.902, 9.183, 10.331], [8.562, 3.182, 3.471], [8.908, 9.697, 9.286], [9.261, 2.309, 8.463], [7.417, 5.227, 10.113], [1.908, 5.32, 1.628], [4.205, 2.127, 2.43], [7.419, 7.862, 7.925], [8.604, 8.808, 1.7], [9.506, 5.921, 2.156], [2.423, 3.577, 3.702], [4.357, 9.599, 6.502]], "B": [[6.171, 7.731, 5.124], [3.059, 5.109, 7.631], [0.22, 8.502, 4.347], [3.554, 2.979, 8.107], [6.597, 3.432, 5.731], [0.368, 0.047, 7.328], [1.876, 8.791, 2.754]], "Ca": [[8.103, 5.72, 5.164], [6.478, 2.169, 10.156], [2.905, 6.718, 5.154]], "O": [[5.265, 8.741, 4.994], [9.982, 3.306, 7.077], [5.093, 0.311, 10.306], [7.228, 3.561, 4.556], [0.629, 6.564, 1.523], [5.913, 2.226, 6.058], [6.453, 6.899, 4.078], [7.111, 6.307, 8.683], [2.479, 2.624, 2.186], [7.617, 0.303, 5.565], [9.304, 4.753, 3.41], [6.909, 8.7, 1.291], [5.793, 4.444, 9.558], [7.653, 1.643, 7.94], [9.97, 0.476, 8.364], [3.062, 4.144, 8.654], [0.164, 5.233, 9.08], [3.446, 5.811, 0.843], [8.159, 2.432, 1.939], [1.337, 3.339, 4.946], [3.307, 2.699, 6.827], [1.938, 5.464, 6.957], [8.501, 7.29, 2.561], [8.382, 0.59, 0.11], [0.064, 2.631, 9.764], [0.152, 1.241, 1.63], [0.839, 7.6, 5.111], [9.048, 8.47, 7.848], [9.437, 1.919, 4.394], [8.944, 5.258, 0.64], [3.421, 8.167, 6.82], [0.912, 9.185, 7.35], [8.651, 10.33, 2.669], [9.572, 9.078, 4.999], [0.517, 8.855, 3.049], [4.723, 7.976, 2.371], [2.209, 8.581, 1.424], [6.336, 5.83, 1.166], [6.795, 7.486, 6.322], [9.703, 6.232, 6.61], [2.417, 5.266, 3.287], [5.059, 3.195, 1.341], [4.717, 0.512, 2.659], [1.859, 7.726, 9.472], [4.061, 2.938, 4.086], [4.355, 2.165, 8.875], [4.276, 5.611, 7.249], [5.727, 10.327, 7.297], [0.553, 0.793, 6.243], [4.669, 8.036, 9.981], [2.479, 1.185, 10.401], [6.654, 4.436, 6.63], [3.871, 0.296, 5.248], [8.395, 3.704, 9.456], [9.704, 8.753, 0.268], [3.286, 10.212, 8.32], [7.186, 9.122, 9.142], [2.748, 8.858, 3.745], [0.816, 4.076, 0.971]], "Si": [[6.803, 0.93, 6.768], [9.012, 1.12, 1.518], [10.004, 4.211, 10.159], [3.738, 0.775, 9.526]]}}, "structure_relaxed_by_dft": {"cubic_cell_side_angstrom": 10.426, "positions_angstrom": {"Al": [[3.754, 7.626, 0.937], [6.423, 7.257, 2.297], [4.374, 9.543, 3.605], [0.834, 7.899, 0.367], [0.191, 2.389, 5.676], [1.327, 2.239, 0.796], [8.864, 0.219, 4.436], [0.244, 5.007, 7.371], [4.938, 4.791, 0.694], [4.136, 1.958, 5.522], [10.184, 7.951, 6.579], [2.453, 8.644, 8.168], [5.833, 5.261, 7.962], [5.907, 9.182, 10.329], [8.555, 3.182, 3.478], [8.911, 9.7, 9.278], [9.263, 2.3, 8.466], [7.422, 5.218, 10.121], [1.918, 5.322, 1.624], [4.211, 2.124, 2.429], [7.427, 7.856, 7.931], [8.612, 8.809, 1.696], [9.509, 5.92, 2.163], [2.43, 3.579, 3.701], [4.353, 9.588, 6.498]], "B": [[6.17, 7.727, 5.134], [3.045, 5.123, 7.642], [0.217, 8.509, 4.33], [3.533, 2.979, 8.108], [6.586, 3.429, 5.735], [0.387, 0.051, 7.328], [1.879, 8.79, 2.736]], "Ca": [[8.095, 5.709, 5.172], [6.471, 2.171, 10.137], [2.9, 6.718, 5.145]], "O": [[5.257, 8.734, 4.999], [9.976, 3.311, 7.073], [5.099, 0.31, 10.298], [7.219, 3.559, 4.558], [0.632, 6.56, 1.526], [5.901, 2.218, 6.058], [6.468, 6.903, 4.082], [7.127, 6.302, 8.69], [2.489, 2.63, 2.183], [7.583, 0.286, 5.546], [9.3, 4.752, 3.417], [6.914, 8.7, 1.29], [5.793, 4.446, 9.561], [7.661, 1.633, 7.923], [9.978, 0.473, 8.364], [3.037, 4.145, 8.659], [0.15, 5.236, 9.074], [3.459, 5.812, 0.849], [8.159, 2.441, 1.943], [1.325, 3.343, 4.926], [3.298, 2.702, 6.823], [1.925, 5.479, 6.961], [8.502, 7.289, 2.555], [8.39, 0.603, 0.096], [0.071, 2.627, 9.765], [0.155, 1.255, 1.642], [0.828, 7.594, 5.088], [9.046, 8.482, 7.83], [9.417, 1.916, 4.413], [8.947, 5.254, 0.648], [3.421, 8.158, 6.818], [0.922, 9.178, 7.336], [8.642, 10.333, 2.658], [9.576, 9.098, 4.993], [0.515, 8.859, 3.027], [4.737, 7.974, 2.384], [2.219, 8.56, 1.406], [6.347, 5.825, 1.177], [6.78, 7.475, 6.34], [9.694, 6.239, 6.602], [2.431, 5.268, 3.284], [5.063, 3.191, 1.341], [4.722, 0.509, 2.663], [1.835, 7.7, 9.445], [4.064, 2.934, 4.087], [4.341, 2.163, 8.874], [4.271, 5.616, 7.272], [5.708, 10.324, 7.304], [0.594, 0.816, 6.259], [4.67, 8.037, 9.985], [2.478, 1.182, 10.405], [6.637, 4.435, 6.635], [3.865, 0.29, 5.245], [8.392, 3.692, 9.464], [9.706, 8.753, 0.264], [3.274, 10.199, 8.327], [7.191, 9.118, 9.143], [2.747, 8.855, 3.733], [0.825, 4.079, 0.97]], "Si": [[6.79, 0.922, 6.765], [9.012, 1.13, 1.511], [10.003, 4.207, 10.161], [3.736, 0.77, 9.525]]}}, "run_times": ["melt and quench on the learned potential PET-MAD-S 1.6 (with VASP's single points, to correct its pressure), 6 runs (98 to 99 atoms): 6,541 to 6,922 s each on 4 vCPUs (AMD EPYC).", "r²SCAN+rVV10 relaxation in VASP, 6 runs (98 to 99 atoms): 199 to 462 s each on 16 vCPUs (AMD EPYC, Intel Xeon).", "r²SCAN response to a field in VASP, 4 runs (98 to 99 atoms): 527 to 1,172 s each on 16 vCPUs (AMD EPYC, Intel Xeon).", "r²SCAN+rVV10 force constants in VASP, 4 runs (98 to 99 atoms): 363 to 885 s each on 16 vCPUs (AMD EPYC, Intel Xeon).", "r²SCAN+rVV10 elastic constants in VASP, 6 runs (98 to 99 atoms): 549 to 1,067 s each on 16 vCPUs (AMD EPYC, Intel Xeon).", "HSE06 levels in VASP, 4 runs (98 to 99 atoms): 83 to 137 s each on 16 vCPUs (AMD EPYC, Intel Xeon).", "r²SCAN optical spectrum in VASP, 4 runs (98 to 99 atoms): 462 to 607 s each on 16 vCPUs (AMD EPYC)."]}